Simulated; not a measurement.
{"material": "amorphous Nb₀.₇Si₀.₃O₂.₃₅ on Ge₇Sn", "family": "amorphous insulators on silicon, germanium and other cubic channels", "design": {"channel": "Ge7Sn", "host": "Nb", "guest": "Si", "share": 0.3, "nitrogen": 0}, "what": "one cell of amorphous Nb₀.₇Si₀.₃O₂.₃₅", "formula": "Nb22O73Si9", "method": "Quenched from the melt with the learned potential PET-MAD, which also gave the vibrations, and relaxed with its cell in r²SCAN (our DFT code). The gap with vibrations is from one snapshot, so its difference from the gap at rest is noisy. A gap is at Γ. It passes over one filled level for every 20 anions, and up to as many empty ones that are spread over fewer than ten atoms. The number of empty levels that are passed over is 0 in r²SCAN, 0 in HSE06, and in dielectric-dependent PBE0 0 at rest and 1 in the snapshot. So those four gaps may not all end on the same level. With no empty level passed over in each, and the same filled ones, the gaps would be 3.51, 4.56, 5.68 and 5.48 eV. Our DFT code is version 0.2.0, and VASP is version 6.6.1, in our patched build r10. PET-MAD gives forces in two ways, as the gradient of its energy and by a quicker direct prediction, which needn't agree with it. This cell was quenched with the gradient, and the glasses in the method's own check against measurements with the direct forces. The optical permittivity is from r²SCAN in VASP.", "check_against_measurements": {"summary": "This method failed its check, against internal photoemission from one group on 12 channels and photoemission from seven groups on silicon. Between channels, a change in the insulator's conduction edge over the channel's valence edge was 0.68 eV off (root mean square), where 0.5 was allowed and predicting no change gives 0.70. A change of insulator was 0.69 eV off for electrons, against 0.64, and 0.87 for holes, against 0.92. Without silica, both were about twice as far off as predicting no change. Against internal photoemission, the conduction edges of insulators other than silica lay 0.5 eV too low on silicon, on average, and 0.5 eV too high on germanium. Barriers for holes were 0.7 eV too high on average, and Al₂O₃'s and HfO₂'s on silicon 0.9 to 2.3 eV too high. Nine of the alloy channels weren't compared, SiGe among them. The channel's gap, which the barrier for electrons subtracts, is unchecked, as are the density, the permittivity and the bonds.", "properties": {}}, "caveats": ["By our own rule, a cell is partly crystallised if its cations' strongest Bragg peak is over half a perfect crystal's. Glassy ones have 0.15 to 0.4 of it, and some lie between.", "The hybrid's gaps of these glasses can miss those of real films by about 2 eV either way. Silica's is 9.9 eV against a measured 8.9 (Afanas'ev and Stesmans, 2000)."], "quench_ps": 14.1, "partly_crystallised": false, "density_g_cm3": 3.543, "optical_permittivity_zz": 3.478, "gap_ev": {"r2scan": 3.506, "hse06": 4.558, "dielectric_dependent_pbe0": 5.677, "dielectric_dependent_pbe0_with_vibrations": 5.605}, "cations": {"Nb": {"anions_around": 5.364, "median_bond_angstrom": 1.937}, "Si": {"anions_around": 4.0, "median_bond_angstrom": 1.618}}, "largest_force_left_ev_angstrom": 0.036, "structure_from_learned_potential": {"lattice_angstrom": [[11.894, 0.0, 0.0], [0.0, 11.894, 0.0], [0.0, 0.0, 11.894]], "sites_fractional": [["O", 0.246, 0.1243, 0.9494], ["O", 0.73, 0.4686, 0.5572], ["Nb", 0.5959, 0.7359, 0.7415], ["O", 0.8718, 0.9886, 0.6851], ["Nb", 0.4415, 0.7826, 0.4734], ["O", 0.7924, 0.1144, 0.8656], ["O", 0.2541, 0.5727, 0.3642], ["O", 0.5958, 0.0538, 0.3733], ["O", 0.6571, 0.3173, 0.3735], ["O", 0.849, 0.8744, 0.505], ["O", 0.8106, 0.9736, 0.0544], ["O", 0.4294, 0.3235, 0.9046], ["Si", 0.3014, 0.2433, 0.2572], ["O", 0.8301, 0.6266, 0.3316], ["O", 0.8002, 0.7431, 0.1328], ["Nb", 0.2956, 0.2748, 0.9655], ["Nb", 0.0767, 0.4972, 0.0611], ["O", 0.9002, 0.2273, 0.6789], ["Si", 0.28, 0.4861, 0.2642], ["O", 0.2742, 0.0791, 0.5141], ["Nb", 0.8418, 0.383, 0.0099], ["O", 0.0323, 0.5883, 0.405], ["Nb", 0.0982, 0.7696, 0.9306], ["Nb", 0.8876, 0.8702, 0.1515], ["O", 0.7353, 0.2621, 0.0391], ["Si", 0.644, 0.0126, 0.2524], ["O", 0.231, 0.762, 0.824], ["O", 0.7005, 0.6124, 0.7237], ["O", 0.7608, 0.9449, 0.2778], ["O", 0.0669, 0.3849, 0.7547], ["O", 0.48, 0.7102, 0.3553], ["O", 0.6104, 0.1958, 0.5509], ["O", 0.0295, 0.0513, 0.4133], ["Nb", 0.6111, 0.3608, 0.5391], ["O", 0.1198, 0.0505, 0.105], ["O", 0.861, 0.3491, 0.8546], ["Si", 0.1296, 0.0559, 0.9678], ["Nb", 0.9274, 0.1145, 0.7634], ["O", 0.166, 0.2087, 0.272], ["O", 0.9884, 0.7486, 0.8415], ["O", 0.6102, 0.8011, 0.9013], ["Nb", 0.4833, 0.4572, 0.8113], ["Nb", 0.8048, 0.5857, 0.1851], ["O", 0.0829, 0.0905, 0.6819], ["Nb", 0.5364, 0.8614, 0.0245], ["O", 0.329, 0.251, 0.1238], ["O", 0.7931, 0.4059, 0.2015], ["Nb", 0.8903, 0.9863, 0.3871], ["O", 0.414, 0.9361, 0.4256], ["O", 0.2085, 0.2849, 0.5717], ["O", 0.6715, 0.1311, 0.1843], ["O", 0.5773, 0.3862, 0.7139], ["Si", 0.3277, 0.0358, 0.3974], ["Nb", 0.1055, 0.065, 0.2623], ["O", 0.4853, 0.4197, 0.5032], ["O", 0.1944, 0.3877, 0.9726], ["O", 0.7761, 0.5205, 0.022], ["O", 0.7959, 0.1013, 0.4429], ["O", 0.9843, 0.5057, 0.9172], ["Si", 0.6631, 0.0901, 0.4873], ["O", 0.071, 0.759, 0.5108], ["O", 0.2532, 0.2502, 0.773], ["O", 0.2999, 0.7286, 0.521], ["Si", 0.7785, 0.9149, 0.6203], ["Nb", 0.2235, 0.1341, 0.6572], ["O", 0.1602, 0.931, 0.9211], ["O", 0.3763, 0.5345, 0.1804], ["O", 0.9382, 0.8285, 0.3151], ["O", 0.4996, 0.7174, 0.0816], ["O", 0.551, 0.7487, 0.5865], ["Nb", 0.3243, 0.8866, 0.8268], ["O", 0.8458, 0.6581, 0.5575], ["Nb", 0.9334, 0.7062, 0.4365], ["Nb", 0.5162, 0.5582, 0.113], ["O", 0.1422, 0.6359, 0.0093], ["Nb", 0.1709, 0.6343, 0.4871], ["O", 0.0242, 0.1109, 0.9047], ["Nb", 0.7242, 0.0966, 0.0019], ["O", 0.3396, 0.455, 0.7429], ["O", 0.5286, 0.5055, 0.9687], ["O", 0.9809, 0.357, 0.0749], ["Si", 0.7908, 0.5612, 0.637], ["O", 0.6427, 0.5845, 0.1996], ["O", 0.4482, 0.8363, 0.7567], ["Si", 0.9515, 0.4395, 0.8031], ["O", 0.3709, 0.1442, 0.3226], ["O", 0.6706, 0.9856, 0.574], ["O", 0.9631, 0.5703, 0.1447], ["O", 0.2999, 0.0165, 0.7376], ["O", 0.1702, 0.5293, 0.6006], ["O", 0.5934, 0.0273, 0.9719], ["O", 0.5554, 0.3832, 0.166], ["Nb", 0.672, 0.3063, 0.2209], ["O", 0.9484, 0.0208, 0.2287], ["O", 0.3191, 0.3648, 0.3136], ["Nb", 0.2063, 0.3894, 0.6835], ["O", 0.227, 0.9809, 0.3162], ["O", 0.3943, 0.9018, 0.9736], ["O", 0.0107, 0.8334, 0.0682], ["O", 0.8973, 0.51, 0.7031], ["O", 0.7266, 0.8263, 0.7052], ["O", 0.496, 0.6129, 0.7829], ["O", 0.5702, 0.9308, 0.1726], ["O", 0.1695, 0.4684, 0.1873]]}, "structure_after_r2scan": {"lattice_angstrom": [[12.154, 0.346, 0.116], [0.346, 11.643, -0.249], [0.116, -0.249, 11.49]], "sites_fractional": [["O", 0.2285, 0.1226, 0.9307], ["O", 0.7395, 0.4732, 0.5515], ["Nb", 0.5956, 0.739, 0.7391], ["O", 0.8758, 0.9881, 0.6969], ["Nb", 0.4424, 0.7613, 0.4624], ["O", 0.7704, 0.1222, 0.8526], ["O", 0.2565, 0.5638, 0.3794], ["O", 0.5936, 0.0565, 0.3867], ["O", 0.6663, 0.3182, 0.3802], ["O", 0.8445, 0.8761, 0.5068], ["O", 0.8107, 0.975, 0.0432], ["O", 0.4285, 0.3279, 0.9065], ["Si", 0.3007, 0.2278, 0.2498], ["O", 0.8273, 0.638, 0.3389], ["O", 0.8006, 0.7475, 0.1274], ["Nb", 0.2957, 0.2683, 0.9512], ["Nb", 0.0775, 0.4946, 0.0724], ["O", 0.8724, 0.2253, 0.6489], ["Si", 0.2807, 0.4756, 0.2702], ["O", 0.2669, 0.0699, 0.4984], ["Nb", 0.8596, 0.3737, 0.0204], ["O", 0.0404, 0.5912, 0.4099], ["Nb", 0.1099, 0.7565, 0.9177], ["Nb", 0.8893, 0.871, 0.144], ["O", 0.7496, 0.2594, 0.0469], ["Si", 0.643, 0.0186, 0.2581], ["O", 0.2543, 0.7481, 0.8258], ["O", 0.7045, 0.6144, 0.7305], ["O", 0.7627, 0.951, 0.2752], ["O", 0.078, 0.3781, 0.7449], ["O", 0.47, 0.6712, 0.3391], ["O", 0.6, 0.2121, 0.562], ["O", 0.0249, 0.0517, 0.4159], ["Nb", 0.6167, 0.3765, 0.5454], ["O", 0.1153, 0.048, 0.0994], ["O", 0.8946, 0.3111, 0.8566], ["Si", 0.1186, 0.0551, 0.9573], ["Nb", 0.9122, 0.1363, 0.758], ["O", 0.1691, 0.202, 0.2761], ["O", 0.0178, 0.7232, 0.8142], ["O", 0.6041, 0.7996, 0.9097], ["Nb", 0.4829, 0.4656, 0.8219], ["Nb", 0.7985, 0.5927, 0.1856], ["O", 0.0748, 0.1243, 0.6765], ["Nb", 0.5242, 0.8749, 0.029], ["O", 0.3244, 0.2345, 0.1119], ["O", 0.797, 0.4122, 0.2046], ["Nb", 0.8891, 0.9897, 0.388], ["O", 0.4141, 0.9137, 0.4059], ["O", 0.224, 0.2939, 0.5593], ["O", 0.6624, 0.1361, 0.1864], ["O", 0.5888, 0.396, 0.7263], ["Si", 0.325, 0.0165, 0.3797], ["Nb", 0.1025, 0.0619, 0.2613], ["O", 0.4973, 0.4519, 0.5117], ["O", 0.1939, 0.3847, 0.9688], ["O", 0.7869, 0.5155, 0.02], ["O", 0.7893, 0.1068, 0.4495], ["O", 0.9794, 0.486, 0.9275], ["Si", 0.6604, 0.1004, 0.5003], ["O", 0.0677, 0.7743, 0.5143], ["O", 0.2686, 0.2507, 0.7635], ["O", 0.3031, 0.7329, 0.5252], ["Si", 0.7793, 0.9218, 0.6322], ["Nb", 0.2175, 0.1361, 0.6471], ["O", 0.154, 0.924, 0.9076], ["O", 0.3658, 0.5287, 0.1798], ["O", 0.9398, 0.828, 0.3101], ["O", 0.4788, 0.7355, 0.0959], ["O", 0.5542, 0.7389, 0.5747], ["Nb", 0.3206, 0.8875, 0.8232], ["O", 0.8621, 0.6539, 0.5722], ["Nb", 0.9339, 0.7082, 0.4412], ["Nb", 0.5039, 0.5788, 0.1346], ["O", 0.1432, 0.6223, 0.0054], ["Nb", 0.171, 0.6467, 0.4992], ["O", 0.0077, 0.107, 0.9043], ["Nb", 0.717, 0.0961, 0.9966], ["O", 0.3472, 0.461, 0.7419], ["O", 0.5213, 0.5193, 0.9847], ["O", 0.9917, 0.348, 0.0922], ["Si", 0.7987, 0.5576, 0.642], ["O", 0.644, 0.6011, 0.1986], ["O", 0.4523, 0.8487, 0.7517], ["Si", 0.9612, 0.4192, 0.8042], ["O", 0.3717, 0.1204, 0.3046], ["O", 0.6737, 0.0031, 0.5949], ["O", 0.9628, 0.5754, 0.1525], ["O", 0.2783, 0.0051, 0.7209], ["O", 0.1688, 0.5482, 0.6197], ["O", 0.5857, 0.0314, 0.9758], ["O", 0.5612, 0.3991, 0.1805], ["Nb", 0.6771, 0.3131, 0.222], ["O", 0.9457, 0.0239, 0.226], ["O", 0.325, 0.3501, 0.3122], ["Nb", 0.2186, 0.3982, 0.6798], ["O", 0.2238, 0.965, 0.3004], ["O", 0.3852, 0.9198, 0.974], ["O", 0.0092, 0.8263, 0.0524], ["O", 0.8904, 0.4893, 0.7147], ["O", 0.7217, 0.8307, 0.7087], ["O", 0.4981, 0.6215, 0.7856], ["O", 0.5687, 0.935, 0.1815], ["O", 0.1691, 0.4614, 0.1984]]}, "run_times": ["r²SCAN and HSE06 on the channel's crystal in our DFT code (8 atoms): 55 s on 16 vCPUs (Intel Xeon).", "melt and quench of the insulator on the channel with PET-MAD, 10 runs (238 atoms): 558 to 3,204 s each on 16 vCPUs (AMD EPYC, Intel Xeon).", "r²SCAN relaxation of the stack in our DFT code, 10 runs (238 atoms): 328 to 592 s each on 16 vCPUs (AMD EPYC, Intel Xeon).", "melt, quench and vibrations of the glass with PET-MAD, on its energy's gradient, 6 runs (104 atoms): 2,928 to 3,468 s each on 4 vCPUs (AMD EPYC, Intel Xeon).", "r²SCAN relaxation of the glass in our DFT code, 6 runs (104 atoms): 152 to 930 s each on 16 vCPUs (AMD EPYC, Intel Xeon).", "levels of the glass in our DFT code, once with HSE06 and twice with dielectric-dependent PBE0, 6 runs (104 atoms): 268 to 694 s each on 16 vCPUs (AMD EPYC, Intel Xeon)."]}